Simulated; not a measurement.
{"formula": "RaMn2F6", "space_group": "P-31m", "property": "magnetic ground state among collinear orders", "method": {"name": "r²SCAN+U (U = 1.7 eV on Mn)", "program": "dft", "known_error": "On oxides and halides with a U in our tests, it told rightly whether a magnet has a net moment or is an antiferromagnet in 158 of 184, missed measured ordered moments by 0.3 μB on average, and gave an order to 10 of 11 that really have none."}, "notes": ["The moments are spins alone, and a site's is that within a sphere whose radius is about 0.4 of its atom's shortest bond.", "The values with spin–orbit coupling rest on a further run, with no atom moved and the spins started along c. All the others leave it out.", "Nearly all the compounds of Ra from which the hull is built are copies of like elements' compounds, so a missing competing phase is likelier than usual.", "In our tests on five chlorides and bromides, the gap in r²SCAN with a U was up to 1.5 eV too narrow. We have tested no fluoride, whose gap may be several eV too narrow."], "caution": "Some of these results are doubtful; see the notes after them.", "values": {"magnetic_order": "ferromagnetic", "kind_of_order_is_decided_in_this_method": false, "net_moment_μB_per_formula_unit": 10.0, "magnetisation_T": 0.75, "site_moments_μB": {"Mn": 4.27, "F": 0.06}, "with_spin_orbit": {"sizes_of_spin_moments_μB": {"Mn": 4.27}, "net_spin_moment_μB_per_formula_unit": 10.0}, "without_it_on_the_same_k_points": {"sizes_of_spin_moments_μB": {"Mn": 4.27}, "net_spin_moment_μB_per_formula_unit": 10.0}, "list_of_orders": [{"order": "parallel spins", "energy_meV_per_magnetic_atom": 0}, {"order": "spins opposed in none of the Mn–Mn pairs at 3.25 Å, all at 5.70 Å and none at 6.50 Å", "energy_meV_per_magnetic_atom": 0.0}, {"order": "spins opposed in 1/3 of the Mn–Mn pairs at 3.25 Å, none at 5.70 Å and all at 6.50 Å", "energy_meV_per_magnetic_atom": 1.7}, {"order": "spins opposed in 1/3 of the Mn–Mn pairs at 3.25 Å, none at 5.70 Å and 2/3 at 6.50 Å", "energy_meV_per_magnetic_atom": 1.7}, {"order": "spins opposed in all of the Mn–Mn pairs at 3.25 Å, all at 5.70 Å and all at 6.50 Å", "energy_meV_per_magnetic_atom": 5.1}]}, "structure": {"cell": {"a": 5.629, "c": 5.697}, "sites": [["Ra", "1a", 0, 0, 0], ["Mn", "2d", "1/3", "2/3", 0.5], ["F", "6k", 0.3783, 0, 0.2933]], "relaxed_in": "r²SCAN+U (U = 1.7 eV on Mn)", "starting_structure": "a guess, made by putting other elements into another crystal's structure, with its cell estimated from like compounds, by learned potentials and a fit to DFT's volumes"}, "ground_state": {"method": "r²SCAN+U", "program": "dft", "energy_above_hull_meV_per_atom": 29}, "notes_on_the_results": {"notes": ["By their coarse meshes of k-points, the list's energies can be several meV off.", "The magnetic order is undecided, since the lowest states are too close to rank with confidence. One of them has opposed spins and no net moment, and the values are for another.", "This is the lowest state found from nine collinear starts. The list's distances and energies, per Mn, are from rougher runs with fewer k-points, on the structure relaxed from parallel spins. With the full k-points, and relaxed only where that promised a gain, the best other state lies within 0.1 meV per Mn of it. The gap depends on the order: in r²SCAN+U and on the same k-points, another state, with opposed spins and no net moment, has a gap that is 0.24 eV wider. In the rougher runs, an opposed order at +1.7 meV per Mn has a gap in r²SCAN+U that is 0.33 eV wider than parallel spins'. The list leaves out further states, from +1.8 up."]}}